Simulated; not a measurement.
{"formula": "C10H16CaCuO10", "space_group": "P-1", "property": "orbital make-up of the electronic states", "method": {"name": "r²SCAN+rVV10, with Löwdin's projections of the states", "program": "our DFT code", "known_error": "In our tests on 61 crystals, our DFT code and VASP agreed within 0.05 eV on a centre and 1 point on a share nine times in ten, but another choice of orbitals often changes a share by 10 to 60% of itself, and typically moves a centre by 0.1 eV, or by 0.3 for an early metal's d and 0.7 for a metal's p."}, "notes": ["Our DFT code projects the states on free atoms' orbitals, made orthogonal by Löwdin's method, and our own script averages over energy, so counts and shares are approximate.", "A shell's centre is the mean energy of the middle 80% of its filled states, over all its element's atoms, and its marks are the means around their 10% and 90% points. Its count includes its share of the bonds, so a formally empty shell has one too.", "What a shell has below the lowest energy that is counted, as in the 2s bands of N, O and F, is left out, so its count can be short.", "Energies are from the valence-band top, and states are counted down to −12 eV. A shell may have gaps between its marks, so its centre is a mean and needn't be a level. Weight in a distant band can pull a mark far out, and the centre too.", "The shares of the highest filled and the lowest empty state are means over any states that are degenerate with them. Those within 0.3 eV can differ, since a flatter band nearby can outweigh that state.", "The rest of the states lies in shells that aren't named, such as most elements' outer s, or in no orbital, as between the atoms. Most metals' empty p shells aren't projected on, so their neighbours' counts and shares take in part of that weight.", "The empty d shell of Ca is projected on for the shares, and not for the counts.", "The d shell of Ca is wide enough to take in part of the neighbours' states, so its weight in the filled states can be too high.", "The remaining notes are on the crystal's structure and ground state.", "r²SCAN binds monovalent Cu in oxides too weakly against divalent Cu and the metal, by about 0.1 eV for each Cu atom in our test against measurement. So it makes Cu₂O unstable against CuO and Cu, though the real one is stable.", "Without a U, the gap in r²SCAN+rVV10 of a compound with moments on an open d shell can be several times too narrow.", "r²SCAN+rVV10 can choose the wrong magnetic order, or give one to a crystal that really has none."], "caution": "The crystal's structure or ground state is in some doubt; see the notes after the results.", "values": {"filled_shells": {"Cu 3d": {"electrons_per_atom": 9.2, "centre_eV": -2.23, "lower_mark_eV": -4.6, "upper_mark_eV": -1.0}, "H 1s": {"electrons_per_atom": 0.6, "centre_eV": -4.97, "lower_mark_eV": -9.2, "upper_mark_eV": -2.8}, "C 2p": {"electrons_per_atom": 2.5, "centre_eV": -5.02, "lower_mark_eV": -8.9, "upper_mark_eV": -2.4}, "O 2p": {"electrons_per_atom": 4.8, "centre_eV": -3.83, "lower_mark_eV": -7.8, "upper_mark_eV": -1.2}}, "shares_within_0.3_eV_of_the_valence_band_top_percent": {"O 2p": 66, "Cu 3d": 30, "C 2p": 1, "H 1s": 1, "the rest": 3}, "shares_within_0.3_eV_of_the_conduction_band_bottom_percent": {"Cu 3d": 60, "O 2p": 34, "C 2p": 1, "the rest": 5}, "shares_of_the_highest_filled_state_percent": {"O 2p": 66, "Cu 3d": 29, "C 2p": 1, "H 1s": 1, "the rest": 3}, "shares_of_the_lowest_empty_state_percent": {"Cu 3d": 60, "O 2p": 33, "C 2p": 1, "the rest": 5}, "other_spins_edge_below_the_valence_band_top_eV": 0.65, "other_spins_edge_above_the_conduction_band_bottom_eV": 2.12, "top_and_bottom_have_opposite_spins": true}, "structure": {"cell": {"a": 8.713, "b": 9.526, "c": 9.571, "alpha": 79.26, "beta": 67.62, "gamma": 74.51}, "sites": [["Ca", "2i", -0.0031, 0.2461, 0.2441], ["Cu", "2i", 0.1818, 0.1179, 0.7903], ["H", "2i", 0.1388, 0.8889, 0.4194], ["H", "2i", 0.1504, 0.9732, 0.5364], ["H", "2i", 0.1562, 0.5048, 0.0401], ["H", "2i", 0.1645, 0.3811, 0.953], ["H", "2i", 0.2414, 0.5247, 0.3698], ["H", "2i", 0.1815, 0.7025, 0.2021], ["H", "2i", 0.4254, 0.3996, 0.2717], ["H", "2i", 0.4367, 0.5117, 0.3933], ["H", "2i", 0.3792, 0.6154, 0.0767], ["H", "2i", 0.3724, 0.737, 0.1993], ["H", "2i", 0.4586, 0.1497, 0.6197], ["H", "2i", 0.4828, 0.9542, 0.8207], ["H", "2i", 0.4512, 0.1269, 0.023], ["H", "2i", 0.4467, 0.238, 0.1515], ["H", "2i", 0.4564, 0.8315, 0.5805], ["H", "2i", 0.4325, 0.7093, 0.4779], ["C", "2i", 0.2036, 0.2433, 0.491], ["C", "2i", 0.217, 0.4063, 0.659], ["C", "2i", 0.2131, 0.8146, 0.9073], ["C", "2i", 0.2071, 0.9866, 0.08], ["C", "2i", 0.3146, 0.3338, 0.5103], ["C", "2i", 0.3566, 0.4497, 0.378], ["C", "2i", 0.3004, 0.8432, 0.0076], ["C", "2i", 0.3087, 0.7166, 0.129], ["C", "2i", 0.4799, 0.2293, 0.5196], ["C", "2i", 0.482, 0.8603, 0.9059], ["O", "2i", 0.1446, 0.8768, 0.5202], ["O", "2i", 0.1601, 0.4007, 0.0514], ["O", "2i", 0.1644, 0.2685, 0.3763], ["O", "2i", 0.1757, 0.6946, 0.9214], ["O", "2i", 0.1718, 0.1037, -0.0039], ["O", "2i", 0.1696, 0.3227, 0.7827], ["O", "2i", 0.1592, 0.1398, 0.5951], ["O", "2i", 0.1881, 0.5406, 0.6572], ["O", "2i", 0.1819, 0.9144, 0.8047], ["O", "2i", 0.1707, 0.9926, 0.2176]], "relaxed_in": "r²SCAN+rVV10", "starting_structure": "a measured one from the Crystallography Open Database"}, "ground_state": {"method": "r²SCAN+rVV10", "program": "our DFT code", "energy_above_hull_meV_per_atom": 120, "magnetic_order": "ferromagnetic", "kind_of_order_is_decided_in_this_method": false}, "notes_on_the_results": {"notes": ["The remaining notes are on the crystal's structure and ground state.", "The crystal's relaxation moved far from the starting structure.", "Its volume ends 6% smaller than in the measured structure from which it began. The calculation leaves out thermal and zero-point expansion.", "The magnetic order is undecided, since the lowest states are too close to rank with confidence."]}, "run_times": {"this_property": ["Our DFT code, r²SCAN+rVV10 single point with density of states, 2 runs (76 atoms, 36 k-points, 294-point k-mesh for the density of states, spin-polarised): 7.4 to 7.6 min each on 16 vCPUs (AMD EPYC).", "Of these, the runs added for the analysis of the shells (methods run: r²SCAN+rVV10) used 2.0 vCPU-hours.", "Of these, the runs added for the analysis of the band edges (methods run: r²SCAN+rVV10) used 2.0 vCPU-hours.", "A calculation may also rest on runs that weren't added for it."]}}